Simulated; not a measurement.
{"formula": "MgAg3Al2", "space_group": "P4/mmm", "property": "relaxed structure and formation energy", "method": {"name": "r²SCAN", "program": "dft", "known_error": "On alloys and other crystals with few anions or none in our tests, it missed measured formation enthalpies by 0.05 eV per atom and volumes by 1.5% on average. Its competing phases and elements may have used any of our builds. Put on one zero, their energies agreed within 0.13 meV per atom in nine of ten, but about one magnetic run in fifty ended in another state."}, "notes": ["A learned potential took the relaxation's first steps, and DFT finished it. No distortion of lower symmetry was looked for, except any that an order of spins or orbitals brings, so the crystal may be unstable against one.", "The hull is built from a list of measured and predicted phases of these elements, in the same method. Most of those were relaxed by a learned potential and then loosely by DFT, which in a few left the potential's cell as it was.", "In our tests the cohesive energies of 22 transition metals missed by 0.4 eV per atom on average, and a compound carries its elements' errors in proportion.", "The states at the Fermi level are averaged over about 0.1 eV.", "A label such as Ag1 counts that element's sites, in the structure's order.", "The formation energy is relative to hcp Mg, fcc Ag and fcc Al.", "Our list of phases has no other structure of this formula, so none was compared."], "structure": {"cell": {"a": 3.229, "c": 9.614}, "sites": [["Mg", "1a", 0, 0, 0], ["Ag", "1d", 0.5, 0.5, 0.5], ["Ag", "2h", 0.5, 0.5, 0.1803], ["Al", "2g", 0, 0, 0.3358]], "relaxed_in": "r²SCAN", "before_relaxation": {"source": "a calculated one from the Alexandria database", "space_group": "P4/mmm", "cell": {"a": 3.325, "c": 9.391}, "sites": [["Mg", "1a", 0, 0, 0], ["Ag", "1d", 0.5, 0.5, 0.5], ["Ag", "2h", 0.5, 0.5, 0.1785], ["Al", "2g", 0, 0, 0.339]]}}, "values": {"formation_energy_eV_per_atom": -0.063, "energy_above_hull_meV_per_atom": 56, "cohesive_energy_eV_per_atom": 2.98, "band_gap_eV": 0.0, "states_at_fermi_level_per_eV_per_atom": 0.23, "unenhanced_sommerfeld_coefficient_mJ_per_K2_per_mol_of_atoms": 0.54, "density_g_per_cm3": 6.66, "volume_Å3_per_atom": 16.71, "magnetic_order": "none", "dimensions_of_bonding": 3, "is_polar": false, "nearest_neighbours_Å": {"Ag–Al": 2.73, "Mg–Ag": 2.87}, "neighbours": {"Mg": "8 Ag at 2.87 Å, 2 Al at 3.23 Å and 4 Mg at 3.23 Å", "Ag1": "8 Al at 2.78 Å and 6 Ag (2 at 3.07 and 4 at 3.23 Å)", "Ag2": "4 Al at 2.73 Å, 4 Mg at 2.87 Å and 5 Ag (1 at 3.07 and 4 at 3.23 Å)", "Al": "8 Ag (4 at 2.73 and 4 at 2.78 Å), 5 Al (1 at 3.16 and 4 at 3.23 Å) and 1 Mg at 3.23 Å"}, "lowest_mixture_of_other_formulas": [{"formula": "MgAg2Al", "space_group": "Fm-3m", "share_of_atoms": 0.667, "formation_energy_eV_per_atom": -0.158, "structure_is_from": "the Materials Project"}, {"formula": "AgAl", "space_group": "Pmmn", "share_of_atoms": 0.333, "formation_energy_eV_per_atom": -0.043, "structure_is_from": "Alexandria"}], "energy_above_that_mixture_meV_per_atom": 56}, "notes_on_the_results": {"notes": ["No lower state came from starting with parallel spins."]}, "run_times": {"relaxation_and_ground_state": ["The learned potential PET-MAD, first guess at the structure, which DFT may not use (6 atoms): 13 s on 4 vCPUs (AMD EPYC).", "r²SCAN single point, 5 runs (6 atoms): from 6 s (324 k-points, light settings) to 10 s (324 k-points, spin-polarised, light settings) on 4 vCPUs (AMD EPYC), summing to 44 s.", "r²SCAN relaxation (6 atoms, 384 k-points, 6 steps): 13 s on 4 vCPUs (AMD EPYC).", "r²SCAN relaxation (6 atoms, 864 k-points, 7 steps): 8 s on 16 vCPUs (AMD EPYC).", "r²SCAN single point with band energies (6 atoms, 432 k-points, bands at 211 k-points): 13 s on 4 vCPUs (AMD EPYC).", "Together these used 7.7 vCPU-minutes."]}}